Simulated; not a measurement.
{"formula": "SrEu2Ti2O7", "space_group": "I4/mmm", "property": "Bader charges", "method": {"name": "r²SCAN, with Bader's analysis of the density", "program": "our DFT code", "known_error": "In our tests on over 100 crystals, our DFT code's and VASP's mean charges of an element differed by 0.01 e in the median, and by about 0.3 e at most, in perchlorates, where our DFT code's match a calculation with all the electrons."}, "notes": ["Sites are numbered by element in the order of the structure's list, and are given only where an element's atoms differ by 0.05 e or more.", "A Bader charge is not an oxidation state: in a salt it's usually smaller, and in an alloy it also counts how the atoms share the space.", "Our own script averages the atoms' charges, and gives any maximum of the density on a bond between two like atoms of a non-metal or metalloid to those atoms.", "The remaining notes are on the crystal's structure and ground state.", "r²SCAN can make the volume of a compound of divalent Eu 5% too small.", "r²SCAN puts europium's filled 4f states too high, so the real gap may be much wider than r²SCAN's.", "r²SCAN can choose the wrong magnetic order, or give one to a crystal that really has none."], "values": {"mean_charges_e": {"Sr": 1.63, "Eu": 1.68, "Ti": 2.26, "O": -1.36}, "charges_of_unlike_sites_e": {"O1": -1.35, "O2": -1.39, "O3": -1.34}, "mean_basin_volumes_Å3": {"Sr": 15.6, "Eu": 17.1, "Ti": 6.7, "O": 12.8}}, "structure": {"cell": {"a": 3.902, "c": 20.053}, "sites": [["Sr", "2a", 0, 0, 0], ["Eu", "4e", 0, 0, 0.1836], ["Ti", "4e", 0, 0, 0.4012], ["O", "2b", 0, 0, 0.5], ["O", "4e", 0, 0, 0.3023], ["O", "8g", 0, 0.5, 0.0988]], "relaxed_in": "r²SCAN", "starting_structure": "a calculated one from the Open Quantum Materials Database"}, "ground_state": {"method": "r²SCAN", "program": "our DFT code", "energy_above_hull_meV_per_atom": 0, "magnetic_order": "antiferromagnetic"}, "run_times": {"this_property": ["Our DFT code, r²SCAN single point with Bader charges (24 atoms, 400 k-points, spin-polarised): 3.2 min on 16 vCPUs (Intel Xeon)."]}}